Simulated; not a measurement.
{"formula": "Ge4SeS3", "space_group": "P-1", "property": "lattice thermal conductivity", "of": {"temperature_K": 600}, "method": {"name": "the phonons' Boltzmann equation with three-phonon, four-phonon and isotope scattering, and wave-like tunnelling between branches, on forces from r²SCAN+rVV10", "program": "The DFT code, phono3py 4.13 and FourPhonon 1.3, with our own scripts for the force constants", "known_error": "In our test of r²SCAN+rVV10 near 300 K on 14 crystals of layers or chains, and none of molecules, it was typically a factor of 1.4 from the measured value, and mostly too high."}, "notes": ["The conductivity is the ordered model's. Scattering by disorder is left out, so the disordered alloy's may be several times lower, above all where it mixes unlike masses.", "The conductivity is a mean over directions, for the perfect lattice as it is at 0 K, whether or not that survives to this temperature.", "The force constants were fitted to the forces in 142 randomly displaced supercells, with Born charges found by perturbation theory with r²SCAN.", "Across weak bonds the value is the least sure: in three layered crystals, other random supercells moved it by 11 to 24%, and the ratio of the best direction to the worst by up to 37%.", "The strongest bonds set the cubic forces' share, which says little of a loosely held atom.", "The carriers' medians are weighted by the heat that each mode carries, and that of the free path needn't be the product of the other two. These medians follow whichever modes still carry the heat, so more scattering can raise them.", "The carriers' speed along a direction is only its part that way, and the figures that name no direction are of the mean.", "Branches are counted from the lowest at each wavevector.", "The phonons' mesh has 405 wavevectors, and a listed mode's share of the heat is that of all its equivalent wavevectors together. The modes nearest Γ also stand for the longer waves that the mesh misses, so their shares, and those of the lowest frequencies, depend on the mesh. The four-phonon rates are sampled at random, so the lifetime and share of a mode that is scattered mostly that way can be far off.", "Tunnelling between branches is in the conductivity, and is left out of the shares of the heat and of the medians. Tunnelling isn't calculated again for any figure in grains, with one isotope or without four-phonon scattering.", "The grains' walls are taken to scatter every phonon.", "Wavevectors q are in the reciprocal axes of the conventional cell.", "The remaining notes are on the crystal's structure and ground state.", "The gap in r²SCAN+rVV10 is typically 20 to 30% too narrow, by our tests."], "values": {"conductivity_W_per_m_K": 2.0, "conductivity_by_axis_W_per_m_K": {"a": 2.5, "b": 2.4, "c": 1.0}, "principal_conductivities_W_per_m_K": [0.69, 1.6, 3.7], "isotopically_pure_conductivity_W_per_m_K": 2.0, "conductivity_in_100_nm_grains_W_per_m_K": 1.7, "lattice_thermal_diffusivity_mm2_per_s": 1.1, "isochoric_heat_capacity_MJ_per_m3_K": 1.87, "heat_carriers": {"median_free_path_nm": 15, "median_speed_km_per_s": 2.0, "median_lifetime_ps": 6.5, "percent_of_heat_capacity_that_carries_half_the_heat": 1.5}, "heat_carriers_along_the_best_direction": {"median_speed_km_per_s": 1.8, "median_lifetime_ps": 5.6, "percent_of_heat_capacity_that_carries_half_the_heat": 1.4}, "heat_carriers_along_the_worst_direction": {"median_speed_km_per_s": 1.3, "median_lifetime_ps": 15, "percent_of_heat_capacity_that_carries_half_the_heat": 0.19}, "frequency_below_which_heat_is_carried_cm-1": {"50%": 47, "90%": 105}, "percent_of_heat_by_frequency_cm-1": {"0 to 20": 11, "20 to 40": 30, "40 to 60": 23, "60 to 80": 14, "80 to 100": 10, "100 to 120": 5, "120 to 140": 3, "over 140": 4}, "percent_of_heat_by_branch": {"1": 19, "2": 17, "3": 17, "4": 5, "5": 9, "6": 4, "7 to 48": 30}, "modes_that_carry_the_most_heat": [{"branch": 3, "at": "q = (1/9, −1/9, 0)", "equivalent_wavevectors": 2, "frequency_cm-1": 26, "speed_km_per_s": 3.0, "lifetime_ps": 41, "percent_of_heat": 2.3}, {"branch": 3, "at": "q = (0, 1/9, 0)", "equivalent_wavevectors": 2, "frequency_cm-1": 31, "speed_km_per_s": 4.5, "lifetime_ps": 16, "percent_of_heat": 2.0}, {"branch": 3, "at": "q = (1/9, 0, 0)", "equivalent_wavevectors": 2, "frequency_cm-1": 31, "speed_km_per_s": 4.5, "lifetime_ps": 15, "percent_of_heat": 1.9}, {"branch": 3, "at": "q = (0, 1/9, −1/5)", "equivalent_wavevectors": 2, "frequency_cm-1": 32, "speed_km_per_s": 4.3, "lifetime_ps": 15, "percent_of_heat": 1.6}, {"branch": 3, "at": "q = (1/9, 0, −1/5)", "equivalent_wavevectors": 2, "frequency_cm-1": 33, "speed_km_per_s": 4.2, "lifetime_ps": 15, "percent_of_heat": 1.6}, {"branch": 3, "at": "q = (0, 0, 1/5)", "equivalent_wavevectors": 2, "frequency_cm-1": 19, "speed_km_per_s": 3.0, "lifetime_ps": 30, "percent_of_heat": 1.5}, {"branch": 1, "at": "q = (1/9, 0, 0)", "equivalent_wavevectors": 2, "frequency_cm-1": 12, "speed_km_per_s": 2.5, "lifetime_ps": 35, "percent_of_heat": 1.3}, {"branch": 1, "at": "q = (0, 1/9, 0)", "equivalent_wavevectors": 2, "frequency_cm-1": 13, "speed_km_per_s": 2.4, "lifetime_ps": 30, "percent_of_heat": 1.1}], "heat_capacity_weighted_anharmonic_linewidth_percent_of_frequency": 3.0, "cubic_forces_at_classical_thermal_displacements_percent_of_harmonic": 26, "four_phonon_percent_of_heat_carrying_phonons_scattering": 16, "tunnelling_percent_of_conductivity": 11}, "structure": {"cell": {"a": 5.772, "b": 5.772, "c": 11.264, "alpha": 101.97, "beta": 101.65, "gamma": 101.43}, "sites": [["Ge", "2i", 0.114, 0.2517, 0.117], ["Ge", "2i", 0.2436, 0.624, 0.6295], ["Ge", "2i", 0.2426, 0.8628, 0.3712], ["Ge", "2i", 0.3783, 0.2492, 0.8776], ["Se", "2i", 0.2989, 0.2984, 0.3498], ["S", "2i", 0.194, 0.2135, 0.6569], ["S", "2i", 0.2077, 0.6945, 0.1495], ["S", "2i", 0.2967, 0.8087, 0.8512]], "relaxed_in": "r²SCAN+rVV10", "starting_structure": "an ordered model of a disordered alloy, made by putting other elements into a structure from the Materials Project or the Crystallography Open Database and relaxing it with the learned potential PET-OMat"}, "ground_state": {"method": "r²SCAN+rVV10", "program": "dft", "energy_above_hull_meV_per_atom": 27, "magnetic_order": "none"}, "notes_on_the_results": {"notes": ["The direction of the lowest principal value lies 2° from the normal to a and b.", "The conductivity would be 20% higher without four-phonon scattering, and 2% lower in the relaxation-time approximation.", "Our own correction for the longest sound waves, which phono3py's mesh samples poorly, gives 10% of the conductivity.", "A separate calculation of its harmonic spectrum, by frozen waves, found no imaginary mode at its own wavevectors."]}, "run_times": {"this_property": ["Drawing of randomly displaced supercells: 2 s on 4 vCPUs (Intel Xeon).", "r²SCAN+rVV10 single point, 146 runs: from 9 s (48 atoms, 6 k-points) to 54 s (80 atoms, 2×2×2 k-mesh) on 16 vCPUs, summing to 50 min.", "r²SCAN DFPT permittivity and Born charges with their ground state (16 atoms, 84 k-points, further k-points of its own for the field's response): 2.5 min on 16 vCPUs (AMD EPYC).", "phono3py and FourPhonon, phonon Boltzmann transport with three-phonon scattering and randomly sampled four-phonon processes, after a fit of force constants to given forces (16 atoms, 405 three-phonon q-points): 13 min on 16 vCPUs (AMD EPYC).", "Together these used 18 vCPU-hours."]}}